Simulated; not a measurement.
{"formula": "MnFe5Al6", "space_group": "Cmmm", "property": "relaxed structure and formation energy", "method": {"name": "r²SCAN", "program": "dft", "known_error": "On magnetic metals in our tests, it missed measured formation enthalpies by 0.08 eV per atom and volumes by 2% on average. Its competing phases and elements may have used one too. Put on one zero, their energies agreed within 0.13 meV per atom in nine of ten, but about one magnetic run in fifty ended in another state."}, "notes": ["A learned potential took the relaxation's first steps, and DFT finished it. No distortion of lower symmetry was looked for, except any that an order of spins or orbitals brings, so the crystal may be unstable against one.", "The hull is built from a list of measured and predicted phases of these elements, in the same method. Most of those were relaxed by a learned potential and then loosely by DFT, which in a few left the potential's cell as it was.", "In our tests the cohesive energies of 22 transition metals missed by 0.4 eV per atom on average, and a compound carries its elements' errors in proportion.", "The states at the Fermi level are averaged over about 0.1 eV.", "A label such as Fe1 counts that element's sites, in the structure's order.", "The formation energy is relative to antiferromagnetic δ-Mn (lower in r²SCAN than its usual form), ferromagnetic bcc Fe and fcc Al.", "Our list of phases has no other structure of this formula, so none was compared.", "r²SCAN puts the magnetic metals Cr, Fe and Co too low in energy beside many of their compounds, so one that has been made can seem unstable, most of all where that element is among its competing phases. In our tests, the formation energies of CoSb, Co₂P, Zr₂Co, HfCo₂, FeGe, FeSi and Cr₃Si lay about 0.1 to 0.2 eV per atom above measured ones, but those of Pt's alloys with Cr or Fe (CrPt₃, FePt, FePt₃ and Fe₃Pt) lay about as far below.", "A non-collinear magnetic order, of which none was calculated, may be lower.", "r²SCAN can give a metal moments that are too large, or that the real one lacks, and can choose the wrong order."], "caution": "Some of these results are doubtful; see the notes after them.", "values": {"formation_energy_eV_per_atom": -0.268, "energy_above_hull_meV_per_atom": 0, "cohesive_energy_eV_per_atom": 4.28, "band_gap_eV": 0.0, "states_at_fermi_level_per_eV_per_atom": 0.35, "unenhanced_sommerfeld_coefficient_mJ_per_K2_per_mol_of_atoms": 0.82, "density_g_per_cm3": 5.3, "volume_Å3_per_atom": 12.96, "magnetic_order": "ferrimagnetic", "kind_of_order_is_decided_in_this_method": true, "net_moment_μB_per_formula_unit": 0.47, "dimensions_of_bonding": 3, "is_polar": false, "nearest_neighbours_Å": {"Fe–Fe": 2.61, "Fe–Al": 2.62, "Mn–Al": 2.63}, "neighbours": {"Mn": "8 Al (4 at 2.63 and 4 at 2.64 Å) and 4 Fe at 2.66 Å [cuboctahedron]", "Fe1": "8 Al at 2.63 Å and 4 Fe at 2.65 Å [cuboctahedron]", "Fe2": "2 Fe at 2.61 Å, 8 Al (2 at 2.62, 4 at 2.63 and 2 at 2.65 Å) and 2 Mn at 2.66 Å [cuboctahedron]", "Fe3": "8 Al (6 at 2.63 and 2 at 2.64 Å) and 4 Fe (2 at 2.64 and 2 at 2.65 Å) [cuboctahedron]", "Al1": "6 Fe (2 at 2.63, 2 at 2.64 and 2 at 2.65 Å), 2 Mn at 2.63 Å and 4 Al at 2.64 Å [cuboctahedron]", "Al2": "7 Fe (1 at 2.62 and 6 at 2.63 Å), 1 Mn at 2.64 Å and 4 Al at 2.64 Å [cuboctahedron]"}, "shortest_distances_of_other_pairs_Å": {"Mn–Mn": 3.73}, "lowest_mixture_of_other_formulas": [{"formula": "Fe3Al4", "space_group": "C2/m", "share_of_atoms": 0.467, "formation_energy_eV_per_atom": -0.251, "structure_is_by_analogy": true}, {"formula": "MnFeAl2", "space_group": "I4/mmm", "share_of_atoms": 0.333, "formation_energy_eV_per_atom": -0.291, "structure_is_from": "our own calculations"}, {"formula": "Fe2Al", "space_group": "P-3m1", "share_of_atoms": 0.2, "formation_energy_eV_per_atom": -0.227, "structure_is_from": "Alexandria"}], "energy_above_that_mixture_meV_per_atom": -9}, "structure": {"cell": {"a": 3.734, "b": 11.231, "c": 7.416}, "sites": [["Mn", "2a", 0, 0, 0], ["Fe", "2d", 0, 0, 0.5], ["Fe", "4i", 0, 0.3313, 0], ["Fe", "4j", 0, 0.3329, 0.5], ["Al", "4l", 0, 0.5, 0.2503], ["Al", "8n", 0, 0.1668, 0.2503]], "relaxed_in": "r²SCAN", "before_relaxation": {"source": "a calculated one from the Alexandria database", "space_group": "Cmmm", "cell": {"a": 4.069, "b": 12.242, "c": 5.803}, "sites": [["Mn", "2a", 0, 0, 0], ["Fe", "2d", 0, 0, 0.5], ["Fe", "4i", 0, 0.3391, 0], ["Fe", "4j", 0, 0.3346, 0.5], ["Al", "4l", 0, 0.5, 0.2624], ["Al", "8n", 0, 0.1712, 0.2548]]}}, "notes_on_the_results": {"notes": ["The crystal's relaxation moved far from the starting structure."]}, "run_times": {"relaxation_and_ground_state": ["The learned potential PET-OMat, first guess at the structure, which DFT may not use (12 atoms): 10 s on 4 vCPUs (AMD EPYC).", "r²SCAN single point (12 atoms, 72 k-points, spin-polarised): 3.6 min on 4 vCPUs (AMD EPYC).", "r²SCAN single point, 9 runs (spin-polarised, light settings): from 51 s (24 atoms, 160 k-points) to 6.4 min (24 atoms, 192 k-points) on 16 vCPUs (AMD EPYC), summing to 26 min.", "r²SCAN relaxation, with its SCF unconverged (12 atoms, 270 k-points, spin-polarised, 1 step): 87 s on 16 vCPUs (AMD EPYC).", "r²SCAN relaxation (12 atoms, 270 k-points, spin-polarised, 13 steps): 11 min on 16 vCPUs (AMD EPYC).", "r²SCAN relaxation, 17 runs (spin-polarised): from 10 s (12 atoms, 240 k-points, 2 steps) to 95 s (24 atoms, 150 k-points, 9 steps) on 16 vCPUs (AMD EPYC), summing to 8.0 min.", "r²SCAN single point, 65 runs (spin-polarised): from 6 s (12 atoms, 300 k-points, light settings) to 40 s (24 atoms, 192 k-points, light settings) on 16 vCPUs (AMD EPYC), summing to 15 min.", "r²SCAN single point with band energies (12 atoms, 600 k-points, bands at 235 k-points, spin-polarised): 17 s on 16 vCPUs (AMD EPYC).", "Together these used 17 vCPU-hours."]}}